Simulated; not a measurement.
{"formula": "C7H15B10CoS2", "space_group": "P-1", "property": "orbital make-up of the electronic states", "method": {"name": "r²SCAN+rVV10, with Löwdin's projections of the states", "program": "our DFT code", "known_error": "In our tests on 61 crystals, our DFT code and VASP agreed within 0.05 eV on a centre and 1 point on a share nine times in ten, but another choice of orbitals often changes a share by 10 to 60% of itself, and typically moves a centre by 0.1 eV, or by 0.3 for an early metal's d and 0.7 for a metal's p."}, "notes": ["Our DFT code projects the states on free atoms' orbitals, made orthogonal by Löwdin's method, and our own script averages over energy, so counts and shares are approximate.", "A shell's centre is the mean energy of the middle 80% of its filled states, over all its element's atoms, and its marks are the means around their 10% and 90% points. Its count includes its share of the bonds, so a formally empty shell has one too.", "Energies are from the valence-band top, and states are counted down to −12 eV, or −17 for B 2p, C 2p and S 3p. A shell may have gaps between its marks, so its centre is a mean and needn't be a level. Weight in a distant band can pull a mark far out, and the centre too.", "The shares of the highest filled and the lowest empty state are means over any states that are degenerate with them. Those within 0.3 eV can differ, since a flatter band nearby can outweigh that state.", "The rest of the states lies in shells that aren't named, such as most elements' outer s, or in no orbital, as between the atoms. Most metals' empty p shells aren't projected on, so their neighbours' counts and shares take in part of that weight.", "The remaining notes are on the crystal's structure and ground state.", "Without a U, the gap in r²SCAN+rVV10 of a compound with moments on an open d shell can be several times too narrow.", "r²SCAN+rVV10 can choose the wrong magnetic order, or give one to a crystal that really has none."], "caution": "The crystal's structure or ground state is in some doubt; see the notes after the results.", "values": {"filled_shells": {"Co 3d": {"electrons_per_atom": 7.5, "centre_eV": -1.89, "lower_mark_eV": -4.2, "upper_mark_eV": -0.8}, "B 2p": {"electrons_per_atom": 2.3, "centre_eV": null, "lower_mark_eV": null, "upper_mark_eV": -2.2}, "C 2p": {"electrons_per_atom": 3.0, "centre_eV": null, "lower_mark_eV": null, "upper_mark_eV": -2.3}, "H 1s": {"electrons_per_atom": 0.8, "centre_eV": -4.73, "lower_mark_eV": -8.7, "upper_mark_eV": -2.4}, "S 3p": {"electrons_per_atom": 4.4, "centre_eV": -2.28, "lower_mark_eV": -6.4, "upper_mark_eV": -0.2}}, "shares_within_0.3_eV_of_the_valence_band_top_percent": {"S 3p": 81, "B 2p": 10, "Co 3d": 6, "C 2p": 1, "the rest": 2}, "shares_within_0.3_eV_of_the_conduction_band_bottom_percent": {"Co 3d": 69, "S 3p": 25, "B 2p": 3, "C 2p": 1, "the rest": 2}, "shares_of_the_highest_filled_state_percent": {"S 3p": 77, "Co 3d": 12, "B 2p": 7, "C 2p": 1, "H 1s": 1, "the rest": 3}, "shares_of_the_lowest_empty_state_percent": {"Co 3d": 71, "S 3p": 21, "B 2p": 4, "C 2p": 1, "the rest": 2}, "other_spins_edge_below_the_valence_band_top_eV": 0.02, "other_spins_edge_above_the_conduction_band_bottom_eV": 0.32, "top_and_bottom_have_opposite_spins": true}, "structure": {"cell": {"a": 7.034, "b": 10.259, "c": 11.117, "alpha": 62.36, "beta": 82.03, "gamma": 84.54}, "sites": [["Co", "1a", 0, 0, 0], ["Co", "1h", 0.5, 0.5, 0.5], ["B", "2i", -0.0004, 0.2472, 0.3448], ["B", "2i", 0.0557, 0.4365, 0.2547], ["B", "2i", 0.0959, 0.3244, 0.1704], ["B", "2i", 0.1102, 0.3288, 0.424], ["B", "2i", 0.1798, 0.1472, 0.2896], ["B", "2i", 0.19, 0.1519, 0.4455], ["B", "2i", 0.2687, 0.4532, 0.1428], ["B", "2i", 0.3447, 0.2747, 0.1634], ["B", "2i", 0.4034, 0.1682, 0.3334], ["B", "2i", 0.4591, 0.3561, 0.241], ["C", "2i", 0.1569, 0.1202, 0.8198], ["C", "2i", 0.1835, 0.9668, 0.8585], ["C", "2i", 0.2138, 0.145, 0.9255], ["C", "2i", 0.256, 0.8969, 0.9883], ["C", "2i", 0.275, 0.0069, 0.0298], ["C", "2i", 0.2764, 0.4443, 0.2994], ["C", "2i", 0.3523, 0.2821, 0.4078], ["H", "2i", 0.0022, 0.343, 0.0822], ["H", "2i", 0.0523, 0.4609, 0.7671], ["H", "2i", 0.0532, 0.3582, 0.5137], ["H", "2i", 0.0957, 0.2019, 0.7296], ["H", "2i", 0.1608, 0.7903, 0.6161], ["H", "2i", 0.1466, 0.9119, 0.8028], ["H", "2i", 0.147, 0.0355, 0.29], ["H", "2i", 0.177, 0.0536, 0.5574], ["H", "2i", 0.2042, 0.2488, 0.9291], ["H", "2i", 0.2835, 0.7804, 0.0482], ["H", "2i", 0.3034, 0.5661, 0.0448], ["H", "2i", 0.3193, 0.9879, 0.126], ["H", "2i", 0.4298, 0.2578, 0.0716], ["H", "2i", 0.3854, 0.5984, 0.7806], ["H", "2i", 0.4684, 0.9195, 0.6293], ["S", "2i", 0.3447, 0.5949, 0.3211], ["S", "2i", 0.4901, 0.2762, 0.5334]], "relaxed_in": "r²SCAN+rVV10", "starting_structure": "a measured one from the Crystallography Open Database"}, "ground_state": {"method": "r²SCAN+rVV10", "program": "our DFT code", "energy_above_hull_meV_per_atom": 202, "magnetic_order": "ferromagnetic", "kind_of_order_is_decided_in_this_method": false}, "notes_on_the_results": {"notes": ["Part of B 2p lies far down, among the s bands, which pull its lower mark down to −10.1 eV, and can pull its centre too, which comes out at −4.48 eV, so neither is given as a value.", "Part of C 2p lies far down, among the s bands, which pull its lower mark down to −12.0 eV, and can pull its centre too, which comes out at −6.14 eV, so neither is given as a value.", "The remaining notes are on the crystal's structure and ground state.", "Its volume ends 7% smaller than in the measured structure from which it began. The calculation leaves out thermal and zero-point expansion.", "The magnetic order is undecided, since the lowest states are too close to rank with confidence. The spins lie 7.0 Å or more apart and hardly couple, so they would be paramagnetic at all but the lowest temperatures."]}, "run_times": {"this_property": ["Our DFT code, r²SCAN+rVV10 single point with density of states (70 atoms, 36 k-points, 288-point k-mesh for the density of states, spin-polarised): 6.9 min on 16 vCPUs (AMD EPYC)."]}}